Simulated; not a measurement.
{"formula": "Sm8CoGa3", "space_group": "P6_3mc", "property": "magnetic ground state among collinear orders", "method": {"name": "r²SCAN", "program": "our DFT code", "known_error": "On insulators without a U in our tests, it told rightly whether a magnet has a net moment or is an antiferromagnet in 124 of 135, missed measured ordered moments by 0.4 μB on average, and gave an order to 9 of 22 that really have none. Its competing phases and elements may have used any of our builds. Put on one zero, their energies agreed within 0.13 meV per atom in nine of ten, but about one magnetic run in fifty ended in another state."}, "notes": ["The moments are spins alone, and a site's is that within a sphere whose radius is about 0.4 of its atom's shortest bond.", "A label such as Sm2 counts that element's sites, in the structure's order.", "Sm is calculated as trivalent, with its 4f electrons held in the core, so their moment and levels are left out. Its PAW file is pslibrary's, regenerated with an added f projector that was set by agreement with VASP."], "caution": "Some of these results are doubtful; see the notes after them.", "values": {"magnetic_order_without_4f_moments": "antiferromagnetic", "kind_of_order_is_decided_in_this_method": false, "net_moment_without_4f_moments_μB_per_formula_unit": 0.0, "site_moments_without_4f_moments_μB": {"Sm2": [0.06, -0.06], "Sm3": [0.05, -0.05], "Sm4": [0.05, -0.05], "Co": [0.97, -0.97]}, "list_of_orders": [{"order": "the ground state's order (spins opposed in half of the Co–Co pairs at 6.87 Å)", "energy_meV_per_magnetic_atom": -3.5}, {"order": "spins opposed in all of the Co–Co pairs at 6.87 Å", "energy_meV_per_magnetic_atom": -0.7}, {"order": "spins opposed in 2/3 of the Co–Co pairs at 6.87 Å", "energy_meV_per_magnetic_atom": 0.0}, {"order": "parallel spins on Co", "energy_meV_per_magnetic_atom": 0}]}, "structure": {"cell": {"a": 10.225, "c": 7.028}, "sites": [["Sm", "2a", 0, 0, 0], ["Sm", "2b", "1/3", "2/3", 0.1028], ["Sm", "6c", 0.1714, 0.8286, 0.7821], ["Sm", "6c", 0.463, 0.537, 0.4829], ["Co", "2b", "1/3", "2/3", 0.7161], ["Ga", "6c", 0.164, 0.836, 0.2329]], "relaxed_in": "r²SCAN", "starting_structure": "a calculated one from the Materials Project"}, "ground_state": {"method": "r²SCAN", "program": "our DFT code", "energy_above_hull_meV_per_atom": 0}, "notes_on_the_results": {"notes": ["By their coarse meshes of k-points, the list's energies can be several meV off.", "The magnetic order is undecided, since the lowest states are too close to rank with confidence. The values are for one of them. Spins are opposed in half of the Co–Co pairs at 6.87 Å and in all at 7.03 Å. The spins form (001) layers 3.5 Å apart, two up and two down.", "This is the lowest state found from six collinear starts. The list's distances and energies, per Co, are from rougher runs with fewer k-points, on the structure relaxed from parallel spins. With the full k-points, and relaxed only where that promised a gain, this state lies 3.2 meV per Co below the state whose large Co spins are parallel. Relaxing this order promised next to no gain, so its structure is the one to which the parallel start relaxed. The list leaves out further states, from +2.7 up.", "Calculated moments can open a gap as narrow as this crystal's in one that is really a metal, as r²SCAN's do in TaSe₂, though a real gap may also be wider."]}}